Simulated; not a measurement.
{"formula": "BaZn2As2", "space_group": "Pnma", "property": "surface energy and band edges", "of": {"face": "(0 0 1)", "termination": "As, with Zn at 0.11 Å beneath it as cut"}, "method": {"name": "r²SCAN on a slab, with HSE06 for the band edges that are marked so", "program": "dft", "known_error": "In our tests on ten faces, ionisation energies were on average 0.4 eV off in HSE06 and 0.8 in r²SCAN, and up to 1.1 and 1.7 too low (MgO), and seven faces' affinities 0.3 and 0.4 eV off on average, and up to 0.9 and 1.2; the surface energy is untested."}, "notes": ["The cut breaks 9.4 Ba–As (3.30 Å) and 9.4 Zn–As (2.58 to 2.62 Å) bonds per nm², besides 4.7 Zn–Zn (3.11 Å) contacts, for the two new faces together.", "The slab is bare and stoichiometric. A learned potential (PET-OMat) chose its cut and starting positions, from which r²SCAN relaxed it, with its middle held. A reconstruction may have been missed."], "caution": "The crystal's structure or ground state is in some doubt; see the notes after the results.", "values": {"surface_energy_J_per_m2": 0.71, "ionisation_energy_eV": 4.39, "electron_affinity_eV": 3.85, "ionisation_energy_hse06_eV": 4.54, "electron_affinity_hse06_eV": 3.76, "gap_at_face_eV": 0.54, "tensile_surface_stress_averaged_over_directions_N_per_m": 1.0, "outer_atoms_move_out_from_slab_middle_A": {"As": 0.08}}, "structure": {"cell": {"a": 10.032, "b": 4.246, "c": 10.874}, "sites": [["Ba", "4c", 0.247, 0.25, 0.3262], ["Zn", "4c", 0.048, 0.25, 0.6172], ["Zn", "4c", 0.099, 0.25, 0.0505], ["As", "4c", 0.3504, 0.25, 0.0399], ["As", "4c", 0.4788, 0.25, 0.6595]], "relaxed_in": "r²SCAN", "starting_structure": "a measured one from the Crystallography Open Database", "slab": {"atoms": 40, "thickness_A": 21.7, "surface_cell": {"a": 4.25, "b": 10.03, "gamma": 90.0}}}, "ground_state": {"method": "r²SCAN", "program": "dft", "energy_above_hull_meV_per_atom": 0, "magnetic_order": "none"}, "notes_on_the_results": {"notes": ["Another cut of this face gives 0.71 J/m².", "The remaining notes are on the crystal's structure and ground state.", "Learned potentials relaxed some other structures of this formula and put them higher, and DFT didn't calculate them, so one may still be lower.", "At its size, the gap in r²SCAN is typically 20 to 40% too narrow, by our tests, and can be under half the real one."]}, "run_times": {"this_property": ["The learned potential PET-OMat, first guess at the structure, which DFT may not use (20 atoms): 11 s on 4 vCPUs (AMD EPYC).", "The learned potential PET-OMat, screening and relaxations of candidate slabs, 4 runs (at most 128 atoms): from 37 s (1 face) to 6.5 min (12 faces) on 16 vCPUs (AMD EPYC), summing to 11 min.", "r²SCAN relaxation in a fixed cell, 2 runs (20 atoms, 18 k-points, cell with vacuum, 5 steps): 48 to 65 s each on 4 vCPUs.", "r²SCAN single point, 4 runs (20 atoms): from 19 s (84 k-points) to 96 s (468 k-points) on 4 vCPUs, summing to 3.3 min.", "r²SCAN relaxation in a fixed cell, 6 runs (cell with vacuum): from 34 s (40 atoms, 18 k-points, 5 steps) to 2.2 min (60 atoms, 12 k-points, 6 steps) on 16 vCPUs (AMD EPYC), summing to 7.0 min.", "r²SCAN single point, 14 runs: from 17 s (40 atoms, 21 k-points, cell with vacuum) to 18 min (120 atoms, 49 k-points, cell with vacuum) on 16 vCPUs, summing to 37 min.", "r²SCAN single point, 5 runs: from 21 s (20 atoms, 8 k-points, cell with vacuum) to 50 s (40 atoms, 8 k-points, cell with vacuum) on 4 vCPUs (AMD EPYC), summing to 2.7 min.", "r²SCAN single point with band energies, 4 runs (bands at 21 k-points, cell with vacuum): from 44 s (40 atoms, 21 k-points) to 2.9 min (60 atoms, 14 k-points) on 16 vCPUs (AMD EPYC), summing to 7.0 min.", "r²SCAN single point with band energies, 2 runs (20 atoms, bands at 1 k-point): 23 s (32 k-points) and 27 s (63 k-points) on 4 vCPUs (AMD EPYC).", "HSE06 single point (20 atoms, 32 k-points): 18 s on 32 vCPUs (AMD EPYC).", "HSE06 single point, 4 runs (8 k-points, cell with vacuum): from 49 s (20 atoms) to 3.4 min (40 atoms) on 16 vCPUs (AMD EPYC), summing to 7.0 min.", "Together these used 19 vCPU-hours.", "These runs were for 6 cuts of its faces together."]}}